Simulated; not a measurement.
{"formula": "SrPt12B6", "space_group": "R-3m", "property": "plasma frequency and Fermi velocity", "method": {"name": "r²SCAN", "program": "The DFT code and BoltzTraP2 26.3.1", "known_error": "In our tests on 28 metals, its plasma frequencies missed the measured ones by 13% in the median and were mostly too high, most of all in the magnets Fe and FeSn, at 1.7 and 2.6 times the measured."}, "notes": ["BoltzTraP2 interpolated the bands from 94 irreducible k-points. The sums over the Fermi surface are at 300 K, without spin–orbit coupling. The plasma frequency is Drude's, unscreened. All electrons are taken to have one mean free path λ, which isn't calculated. Correlations that make electrons heavier are left out."], "structure": {"cell": {"a": 11.025, "c": 8.018}, "sites": [["Sr", "3a", 0, 0, 0], ["Pt", "18g", 0.3768, 0, 0.5], ["Pt", "18h", 0.0965, 0.9035, 0.3757], ["B", "18h", 0.1181, 0.8819, 0.6693]], "relaxed_in": "r²SCAN", "starting_structure": "a calculated one from the Alexandria database"}, "values": {"plasma_frequency_eV": 3.08, "rms_fermi_velocity_1e5_m_per_s": 4.23, "resistivity_times_mean_free_path_1e-16_ohm_m2": 24.2, "lowest_plasma_frequency_eV": 2.89, "highest_plasma_frequency_eV": 3.16, "resistivity_times_mean_free_path_along_best_axis_1e-16_ohm_m2": 23.0, "resistivity_times_mean_free_path_along_worst_axis_1e-16_ohm_m2": 27.1}, "ground_state": {"method": "r²SCAN", "program": "dft", "energy_above_hull_meV_per_atom": 83, "magnetic_order": "none"}, "notes_on_the_results": {"notes": ["The plasma frequency is 3.16 eV in the ab plane and 2.89 along c, with a root mean square of 3.08. On their own k-mesh, these sums have 0.30 states per eV and atom at the Fermi level.", "The resistivity times λ is 23.0 × 10⁻¹⁶ Ω m² in the ab plane and 27.1 along c, with a harmonic mean of 24.2."]}, "run_times": {"this_property": ["r²SCAN single point with band energies, 3 runs (19 atoms, 180 k-points): from 15 s (bands at 44 k-points) to 71 s (bands at 320 k-points) on 16 vCPUs (Intel Xeon), summing to 1.8 min.", "BoltzTraP2, band interpolation and Boltzmann transport, 2 runs (19 atoms, 6 bands): 3 s (44 irreducible k-points) and 3 s (94 irreducible k-points) on 4 vCPUs (AMD EPYC).", "Together these used 29 vCPU-minutes."]}}